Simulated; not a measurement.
{"formula": "Rb2LiFeF6", "space_group": "Fm-3m", "property": "magnetic ground state among collinear orders", "method": {"name": "r²SCAN+U (U = 2.5 eV on Fe)", "program": "dft", "known_error": "On oxides and halides with a U in our tests, it told rightly whether a magnet has a net moment or is an antiferromagnet in 158 of 184, missed measured ordered moments by 0.3 μB on average, and gave an order to 10 of 11 that really have none. Its competing phases and elements may have used one too. Put on one zero, their energies agreed within 0.13 meV per atom in nine of ten, but about one magnetic run in fifty ended in another state."}, "notes": ["The moments are spins alone, and a site's is that within a sphere whose radius is about 0.4 of its atom's shortest bond.", "In our tests on five chlorides and bromides, the gap in r²SCAN with a U was up to 1.5 eV too narrow. We have tested no fluoride, whose gap may be several eV too narrow."], "caution": "Some of these results are doubtful; see the notes after them.", "values": {"magnetic_order": "antiferromagnetic", "kind_of_order_is_decided_in_this_method": true, "net_moment_μB_per_formula_unit": 0.0, "site_moments_μB": {"Fe": [4.09, -4.09], "F": [0.09, -0.09]}, "list_of_orders": [{"order": "the ground state's order (spins opposed in 2/3 of the Fe–Fe pairs at 5.80 Å)", "energy_meV_per_magnetic_atom": -1.1}, {"order": "spins opposed in half of the Fe–Fe pairs at 5.80 Å", "energy_meV_per_magnetic_atom": -0.8}, {"order": "parallel spins", "energy_meV_per_magnetic_atom": 0}, {"order": "no moments", "energy_meV_per_magnetic_atom": 3530}]}, "structure": {"cell": {"a": 8.202}, "sites": [["Rb", "8c", 0.25, 0.25, 0.25], ["Li", "4a", 0, 0, 0], ["Fe", "4b", 0.5, 0.5, 0.5], ["F", "24e", 0.2614, 0, 0]], "relaxed_in": "r²SCAN+U (U = 2.5 eV on Fe)", "starting_structure": "a calculated one from the Materials Cloud three-dimensional crystals database, as copied in the data set Massive Atomic Diversity"}, "ground_state": {"method": "r²SCAN+U", "program": "dft", "energy_above_hull_meV_per_atom": 0}, "notes_on_the_results": {"notes": ["By their coarse meshes of k-points, the list's energies can be several meV off.", "Spins are opposed in 2/3 of the Fe–Fe pairs at 5.80 Å and in none at 8.20 Å. The spins form alternating (100) layers, 4.1 Å apart.", "This is the lowest state found from four collinear starts. The list's distances and energies, per Fe, are from rougher runs with fewer k-points, on the structure relaxed from parallel spins. With the full k-points, and relaxed only where that promised a gain, this state lies 1.1 meV per Fe below parallel spins. Relaxing this order promised next to no gain, so its structure is the one to which the parallel start relaxed. In the list, the state at +3530 is a metal."]}}